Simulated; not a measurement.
{"formula": "TlNbCl6", "space_group": "C2/c", "property": "band gap", "method": {"name": "HSE06, without phonons or spin–orbit coupling, but for the values that name the coupling", "program": "dft", "known_error": "We have no test on such crystals, and in our tests on other compounds of early transition metals HSE06 was usually wider than the measured gap, mostly an edge of absorption, by 0.4 to 1.0 eV."}, "notes": ["The change that spin–orbit coupling makes to the gap is from HSE06 made self-consistent with it.", "In our tests on five halides of Tl or Pb, HSE06's gap with the coupling was 0.4 to 1.0 eV narrower than the measured one.", "Coordinates of k are in the reciprocal axes of the conventional cell."], "structure": {"cell": {"a": 11.685, "b": 6.094, "c": 11.768, "beta": 101.14}, "sites": [["Tl", "4e", 0, 0.0839, 0.25], ["Nb", "4c", 0.25, 0.25, 0], ["Cl", "8f", 0.076, 0.4031, 0.8936], ["Cl", "8f", 0.1447, 0.0671, 0.5329], ["Cl", "8f", 0.2121, 0.4086, 0.1722]], "relaxed_in": "r²SCAN+rVV10", "starting_structure": "a calculated one from the Materials Project"}, "values": {"band_gap_eV": 3.17, "gap_type": "direct", "valence_top_at": "Γ", "conduction_bottom_at": "Γ", "least_direct_gap_eV": 3.17, "band_gap_with_spin_orbit_eV": 3.13, "least_direct_gap_with_spin_orbit_eV": 3.13}, "ground_state": {"method": "r²SCAN+rVV10", "program": "dft", "energy_above_hull_meV_per_atom": 0, "band_gap_eV": 2.38, "band_gap_with_spin_orbit_eV": 2.36, "magnetic_order": "none"}, "notes_on_the_results": {"notes": ["The valence bands are as high at a point near k = (0.24, 0.33, −0.35), to within 0.01 eV."]}, "run_times": {"this_property": ["HSE06 single point with band energies, 2 runs (16 atoms): 11 s (15 k-points, bands at 1 k-point) and 76 s (24 k-points, bands at 5 k-points) on 16 vCPUs.", "HSE06+SOC single point with band energies (16 atoms, 15 k-points, bands at 1 k-point): 33 s on 32 vCPUs (Intel Xeon).", "Together these used 41 vCPU-minutes."]}}